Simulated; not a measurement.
{"formula": "LiNbO3", "space_group": "R-3", "property": "Seebeck coefficient against doping and temperature", "of": {"carriers": "electrons"}, "method": {"name": "Boltzmann equation at a constant relaxation time, on HSE06's bands with spin–orbit coupling, as our own script fitted them to its levels and r²SCAN's", "program": "The DFT code and BoltzTraP2 26.3.1"}, "notes": ["BoltzTraP2 interpolated the bands from 299 k-points that symmetry leaves distinct, and misses further points near the edges by about 1 meV.", "Each mass is that of one parabolic band with as many electrons and the same conductivity or Seebeck coefficient.", "The values without an axis are for grains of all orientations side by side.", "While one sign of carrier conducts, the coefficient depends on how the relaxation time changes with energy, and not on its length. The second set of values has scattering in proportion to the density of states, which in doped crystals missed measurements by more, nearly always falling short, and sometimes had the wrong sign.", "Doping only moves the Fermi level in the static crystal's bands, which is crude at 10²¹ per cm³. Phonon drag and polarons are left out, and whether the crystal can be so doped or so heated isn't calculated.", "The remaining notes are on the crystal's structure and ground state.", "A real form can lie above another if it is made at high pressure or temperature. DFT can also misrank two forms, as r²SCAN puts rutile above anatase, and hcp Co above bcc.", "In a wide-gap oxide of Ti, V, Nb, Ta, Mo or W, the gap in r²SCAN is typically 0 to 15% below the measured edge of absorption, by our tests."], "caution": "Some of these results are doubtful; see the notes after them.", "structure": {"cell": {"a": 5.209, "c": 14.218}, "sites": [["Li", "6c", 0, 0, 0.1432], ["Nb", "6c", 0, 0, 0.3562], ["O", "18f", 0.0289, 0.3173, 0.2556]], "relaxed_in": "r²SCAN", "starting_structure": "a measured one from the Crystallography Open Database"}, "values": {"net_doping_per_cm3": [1e+18, 1e+19, 1e+20, 1e+21], "seebeck_coefficient_microvolt_per_K": {"300 K": [-794, -595, -397, -199], "600 K": [-843, -645, -446, -247], "900 K": [-869, -670, -472, -273]}, "seebeck_coefficient_with_scattering_by_density_of_states_microvolt_per_K": {"300 K": [-779, -581, -384, -194], "600 K": [-852, -654, -456, -259], "900 K": [-880, -682, -483, -284]}, "seebeck_coefficient_by_axis_microvolt_per_K": {"a": {"300 K": [-792, -594, -396, -198], "600 K": [-840, -642, -444, -244], "900 K": [-865, -666, -468, -268]}, "c": {"300 K": [-808, -610, -411, -213], "600 K": [-876, -677, -479, -282], "900 K": [-909, -711, -513, -314]}}, "conductivity_over_relaxation_time_1e18_per_ohm_m_s": {"300 K": [0.0085, 0.085, 0.84, 8.0], "600 K": [0.0067, 0.067, 0.66, 6.4], "900 K": [0.0057, 0.057, 0.57, 5.6]}, "conductivity_over_relaxation_time_by_axis_1e18_per_ohm_m_s": {"a": {"300 K": [0.012, 0.12, 1.2, 11], "600 K": [0.0093, 0.093, 0.92, 8.9], "900 K": [0.0078, 0.078, 0.78, 7.6]}, "c": {"300 K": [0.0016, 0.016, 0.16, 1.6], "600 K": [0.0015, 0.015, 0.15, 1.5], "900 K": [0.0015, 0.015, 0.15, 1.5]}}, "fermi_level_above_the_conduction_band_bottom_eV": {"300 K": [-0.19, -0.13, -0.07, 0.0], "600 K": [-0.42, -0.3, -0.18, -0.05], "900 K": [-0.66, -0.48, -0.3, -0.11]}, "conductivity_mass_in_electron_masses": {"300 K": [3.3, 3.3, 3.3, 3.5], "600 K": [4.2, 4.2, 4.2, 4.4], "900 K": [4.9, 4.9, 4.9, 5.1]}, "seebeck_mass_in_electron_masses": {"300 K": [10, 10, 10, 9.5], "600 K": [7.5, 7.5, 7.5, 7.1], "900 K": [6.1, 6.1, 6.1, 5.9]}, "highest_power_factor_over_relaxation_time_1e10_W_per_m_K2_s": {"300 K": 32, "600 K": 39, "900 K": 41}, "doping_at_that_power_factor_per_cm3": {"300 K": 1e+21, "600 K": 1e+21, "900 K": 1e+21}, "seebeck_coefficient_at_that_power_factor_microvolt_per_K": {"300 K": -199, "600 K": -247, "900 K": -273}, "gap_of_these_bands_eV": 5.5}, "ground_state": {"method": "r²SCAN", "program": "dft", "energy_above_hull_meV_per_atom": 31, "magnetic_order": "none"}, "notes_on_the_results": {"notes": ["The bands are r²SCAN's, corrected by a fit to HSE06's own levels at 50 k-points. Near the edges the fit misses a point that is left out of it by about 3 meV, on average.", "The bands have a gap of 5.50 eV, against a gap of 4.43 eV in r²SCAN with spin–orbit coupling.", "Within 0.3 eV of their bottom, the conduction bands have minima at the zone-boundary point k = (0, 0.5, 1) (3 valleys) and at a point near k = (0.56, −0.12, 0.5) (6 valleys, 0.12 eV higher). Here k is in the reciprocal axes of the conventional cell. Valleys with a barrier of under 15 meV between them count as one.", "The highest power factor is sought among the dopings of 10¹⁷ to 10²¹ per cm³ that give the coefficient the carriers' own sign, and leave the Fermi level within 0.5 eV of the gap. At 300, 600 and 900 K it is still rising at one of those limits.", "The remaining notes are on the crystal's structure and ground state.", "The crystal lies 31 meV per atom above another structure of this formula, a measured one (COD 2101175) in space group R3c."], "on_the_method": {"known_error": "In our only tests with gaps over 1 eV in r²SCAN, on three oxides and TiCoSb, whose gaps reach 2.2 eV, it fell short of all 14 measured coefficients, typically by a third."}}, "run_times": {"this_property": ["r²SCAN+SOC single point with band energies, 5 runs (10 atoms, 98 k-points): from 6 s (bands at 14 k-points) to 17 s (bands at 117 k-points) on 16 vCPUs (AMD EPYC), summing to 53 s.", "Gaussian-process model of a hybrid's correction to the bands, 3 runs: 2 s each on 4 vCPUs (AMD EPYC), summing to 6 s.", "HSE06+SOC single point with band energies, 2 runs (10 atoms, 4×4×4 k-mesh, light settings): 54 s (bands at 16 k-points) and 60 s (bands at 20 k-points) on 16 vCPUs (AMD EPYC).", "BoltzTraP2, band interpolation and Boltzmann transport (10 atoms, 12 bands, 299 irreducible k-points): 9 s on 4 vCPUs (AMD EPYC).", "BoltzTraP2, band interpolation and search for valleys (10 atoms, 12 bands, 299 irreducible k-points): 3 s on 4 vCPUs (AMD EPYC).", "Together these used 46 vCPU-minutes."]}}